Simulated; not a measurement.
{"formula": "LiMnAlO4", "space_group": "Imma", "property": "Bader charges", "method": {"name": "r²SCAN+U (U = 1.7 eV on Mn), with Bader's analysis of the density", "program": "our DFT code", "known_error": "In our tests on over 100 crystals, our DFT code's and VASP's mean charges of an element differed by 0.01 e in the median, and by about 0.3 e at most, in perchlorates, where our DFT code's match a calculation with all the electrons."}, "notes": ["Sites are numbered by element in the order of the structure's list, and are given only where an element's atoms differ by 0.05 e or more.", "A Bader charge is not an oxidation state: in a salt it's usually smaller, and in an alloy it also counts how the atoms share the space.", "Our own script averages the atoms' charges, and gives any maximum of the density on a bond between two like atoms of a non-metal or metalloid to those atoms.", "The remaining notes are on the crystal's structure and ground state.", "In our tests on oxides, the gap in r²SCAN with a U missed measured ones by 0.5 eV on average, and was about as often too wide as too narrow.", "r²SCAN+U can choose the wrong magnetic order, or give one to a crystal that really has none."], "caution": "The crystal's structure or ground state is in some doubt; see the notes after the results.", "structure": {"cell": {"a": 5.648, "b": 5.715, "c": 8.053}, "sites": [["Li", "4e", 0, 0.25, 0.6355], ["Mn", "4a", 0, 0, 0], ["Al", "4c", 0.25, 0.25, 0.25], ["O", "8h", 0, 0.0292, 0.2353], ["O", "8i", 0.2253, 0.25, 0.0117]], "relaxed_in": "r²SCAN+U (U = 1.7 eV on Mn)", "starting_structure": "a guess, made by putting other elements into another crystal's structure, and relaxing or resizing it with learned potentials"}, "values": {"mean_charges_e": {"Li": 0.9, "Mn": 2.0, "Al": 2.58, "O": -1.37}, "charges_of_unlike_sites_e": {"O1": -1.47, "O2": -1.27}, "mean_basin_volumes_Å3": {"Li": 3.0, "Mn": 6.7, "Al": 3.2, "O": 13.0}}, "ground_state": {"method": "r²SCAN+U", "program": "our DFT code", "energy_above_hull_meV_per_atom": 0, "magnetic_order": "antiferromagnetic"}, "notes_on_the_results": {"notes": ["The remaining notes are on the crystal's structure and ground state.", "Learned potentials relaxed some other structures of this formula and put them higher, and DFT didn't calculate them, so one may still be lower."]}, "run_times": {"this_property": ["Our DFT code, r²SCAN+U single point with Bader charges (28 atoms, 150 k-points, spin-polarised): 21 s on 16 vCPUs (AMD EPYC)."]}}